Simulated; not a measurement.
{"formula": "Sr2InNbO6", "space_group": "P2_1/c", "property": "Seebeck coefficient against doping and temperature", "of": {"carriers": "holes"}, "method": {"name": "Boltzmann equation at a constant relaxation time, on r²SCAN's bands with spin–orbit coupling", "program": "The DFT code and BoltzTraP2 26.3.1", "known_error": "In our only tests with gaps over 1 eV in r²SCAN, on three oxides and TiCoSb, whose gaps reach 2.2 eV, it fell short of all 14 measured coefficients, typically by a third. Our checks add no k-points between the lines that a note describes, so a value can occasionally be off by several times what they show, above all where many bands cross near an edge, as in a supercell."}, "notes": ["Each mass is that of one parabolic band with as many holes and the same conductivity or Seebeck coefficient.", "The values without an axis are for grains of all orientations side by side. In so low a symmetry the axes are the conductivity's principal ones, which are found anew at each doping and temperature.", "While one sign of carrier conducts, the coefficient depends on how the relaxation time changes with energy, and not on its length. The second set of values has scattering in proportion to the density of states, which in doped crystals missed measurements by more, nearly always falling short, and sometimes had the wrong sign.", "Doping only moves the Fermi level in the static crystal's bands, which is crude at 10²¹ per cm³. Phonon drag and polarons are left out, and whether the crystal can be so doped or so heated isn't calculated.", "The remaining notes are on the crystal's structure and ground state.", "In a wide-gap oxide of Ti, V, Nb, Ta, Mo or W, the gap in r²SCAN is typically 0 to 15% below the measured edge of absorption, by our tests."], "caution": "Some of these results are doubtful; see the notes after them.", "values": {"net_doping_per_cm3": [1e+18, 1e+19, 1e+20, 1e+21], "seebeck_coefficient_microvolt_per_K": {"300 K": [745, 547, 350, 166], "600 K": [833, 635, 437, 243], "900 K": [885, 687, 489, 292]}, "seebeck_coefficient_with_scattering_by_density_of_states_microvolt_per_K": {"300 K": [670, 472, 276, 97], "600 K": [772, 574, 376, 184], "900 K": [836, 638, 440, 246]}, "seebeck_coefficient_by_axis_microvolt_per_K": {"best conducting": {"300 K": [739, 540, 344, 160], "600 K": [830, 632, 434, 245], "900 K": [886, 688, 490, 293]}, "second": {"300 K": [752, 554, 357, 172], "600 K": [834, 635, 436, 236], "900 K": [878, 680, 481, 285]}, "third": {"300 K": [744, 546, 350, 167], "600 K": [837, 639, 441, 247], "900 K": [892, 693, 495, 299]}}, "conductivity_over_relaxation_time_1e18_per_ohm_m_s": {"300 K": [0.0096, 0.095, 0.94, 8.3], "600 K": [0.0056, 0.056, 0.56, 5.2], "900 K": [0.004, 0.04, 0.4, 3.8]}, "conductivity_over_relaxation_time_by_axis_1e18_per_ohm_m_s": {"best conducting": {"300 K": [0.01, 0.1, 1.0, 8.8], "600 K": [0.0058, 0.058, 0.58, 5.3], "900 K": [0.0042, 0.042, 0.42, 4.0]}, "second": {"300 K": [0.0094, 0.093, 0.92, 8.4], "600 K": [0.0057, 0.057, 0.57, 5.3], "900 K": [0.004, 0.04, 0.4, 3.8]}, "third": {"300 K": [0.009, 0.09, 0.88, 7.8], "600 K": [0.0054, 0.054, 0.53, 5.0], "900 K": [0.0039, 0.039, 0.39, 3.8]}}, "fermi_level_below_the_valence_band_top_eV": {"300 K": [-0.16, -0.1, -0.04, 0.03], "600 K": [-0.39, -0.27, -0.15, -0.03], "900 K": [-0.65, -0.47, -0.29, -0.11]}, "conductivity_mass_in_electron_masses": {"300 K": [2.9, 3.0, 3.0, 3.4], "600 K": [5.0, 5.0, 5.0, 5.4], "900 K": [7.0, 7.0, 7.0, 7.3]}, "seebeck_mass_in_electron_masses": {"300 K": [7.0, 7.0, 7.0, 7.1], "600 K": [7.0, 7.0, 7.0, 6.9], "900 K": [6.9, 6.9, 6.9, 6.9]}, "highest_power_factor_over_relaxation_time_1e10_W_per_m_K2_s": {"300 K": 23, "600 K": 31, "900 K": 33}, "doping_at_that_power_factor_per_cm3": {"300 K": 1e+21, "600 K": 1e+21, "900 K": 1e+21}, "seebeck_coefficient_at_that_power_factor_microvolt_per_K": {"300 K": 169, "600 K": 243, "900 K": 292}, "gap_of_these_bands_eV": 4.21}, "structure": {"cell": {"a": 5.734, "b": 5.769, "c": 9.947, "beta": 125.29}, "sites": [["Sr", "4e", 0.2435, 0.0303, 0.7496], ["In", "2a", 0, 0, 0], ["Nb", "2d", 0.5, 0, 0.5], ["O", "4e", 0.1909, 0.206, 0.4646], ["O", "4e", 0.2579, 0.7257, 0.4623], ["O", "4e", 0.33, 0.0162, 0.2605]], "relaxed_in": "r²SCAN", "starting_structure": "a measured one from the Crystallography Open Database"}, "ground_state": {"method": "r²SCAN", "program": "dft", "energy_above_hull_meV_per_atom": 0, "magnetic_order": "none"}, "notes_on_the_results": {"notes": ["The bands have a gap of 4.21 eV, against a gap of 4.22 eV without spin–orbit coupling.", "Within 0.3 eV of their top, the valence bands have maxima at a point near k = (0.29, 0.28, −0.33) (4 valleys), at the zone-boundary point k = (0, 0, 0.5) (one valley, shared by 2 bands, 0.02 eV lower), at the zone-boundary point k = (0.5, 0, −1) (one valley, 0.05 eV lower), at the zone-boundary point k = (0.5, 0, −1) (one valley, 0.08 eV lower) and further off at other points. Here k is in the reciprocal axes of the conventional cell. Valleys with a barrier of under 15 meV between them count as one. Where two bands cross, the interpolation can make the crossing look like a valley.", "The sums count the calculated bands' states within 1.2 eV of the band edges, with BoltzTraP2's limit on the Fermi function's argument (fd._FD_XMAX) set to 60. For the second set, our script finds the mean squared velocity at each energy in bins of 0.005 meV, on up to eight randomly shifted k-meshes.", "BoltzTraP2 interpolated the bands from 660 k-points that symmetry leaves distinct, and misses further points near the edges by about 2 meV. The crystal's lattice planes lie up to 8.1 Å apart, so each k-point near a band edge was put on a line of 12 across the zone, at right angles to those planes. As a check, the sums were repeated with lines of half as many, and with a Fourier series that is smoother from one line to the next, each time with other random shifts. That changes the given tables of Seebeck coefficients and conductivities by 4% or less, with a coefficient's size taken as at least 86 μV/K and at most 500.", "The highest power factor is sought among the dopings of 10¹⁷ to 10²¹ per cm³ that give the coefficient the carriers' own sign, and leave the Fermi level within 0.5 eV of the gap. At 600 and 900 K it is still rising at one of those limits.", "The remaining notes are on the crystal's structure and ground state.", "Learned potentials relaxed some other structures of this formula and put them higher, and DFT didn't calculate them, so one may still be lower."]}, "run_times": {"this_property": ["r²SCAN+SOC single point with band energies, 4 runs (20 atoms, 36 k-points): from 40 s (bands at 48 k-points) to 4.3 min (bands at 217 k-points) on 16 vCPUs, summing to 11 min.", "BoltzTraP2, band interpolation and Boltzmann transport, 3 runs (20 atoms, 23 bands): from 48 s to 93 s (both of those: 660 irreducible k-points) on 4 vCPUs (Intel Xeon), summing to 3.2 min.", "BoltzTraP2, band interpolation and search for valleys (20 atoms, 23 bands, 232 irreducible k-points): 3 s on 4 vCPUs (AMD EPYC).", "Together these used 3.2 vCPU-hours."]}}